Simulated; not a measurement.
{"material": "P4₁2₁2 SiO₂(101) on P4/mmm TiAl(101)", "what": "A dielectric film's permittivity, and the inverse capacitance of its ideal interface, calculated in r²SCAN+rVV10", "check_against_measurements": "The interface capacitance from this method failed its check against measurements, so it is only an ideal, abrupt interface's and shouldn't be taken for a real device's. On six measured capacitors it did worse than guessing, being about 60 m²/F too low for two of amorphous Al₂O₃, for which sapphire stood in, and from 7 too low to 9 too high for the others. The permittivities were far better than guessing, but also missed the bars that were set beforehand: the static one through a few crystals with soft modes, and the electronic one narrowly.", "cell": {"method": "Both lattices are from r²SCAN+rVV10 in VASP, and the electrode is strained to fit the film. This is the pair's smallest fit, whose faces needn't be those that would grow. The learned potential PET-MAD, with D3's dispersion, relaxed 32 placings and chose the endings and how the two lie. r²SCAN+rVV10 in our DFT code then relaxed the stack to 0.01 eV/Å, within any symmetry that it nearly had, and with the electrode's last 3 Å held where that potential left it. The DFT runs have no spin. It wasn't searched for unstable modes, and nothing tests whether the two would react.", "film": {"bulk_lattice_lengths_A": [4.954, 4.954, 6.855], "atoms": 72, "thickness_between_outer_atoms_A": 23.1, "plane_at_the_interface_before_relaxing": "1 O"}, "electrode": {"bulk_lattice_lengths_A": [2.806, 2.806, 4.061], "atoms": 30, "thickness_between_outer_atoms_A": 9.3, "plane_at_the_interface_before_relaxing": "3 Ti and 3 Al", "strain_in_the_plane": "+0.5% and +0.4%"}, "shortest_distance_across": "2.02 Å, from the electrode's Al to the film's O"}, "definitions": "The permittivity is along the film's normal. For a film of thickness t, 1/C per area is t/(ε ε₀) plus this one interface's inverse capacitance, and a capacitor's other interface adds its own. t counts from where the film would begin if all its atoms had the density of its middle, and each Å by which that plane is moved into the film adds 11.29/ε m²/F. A negative value only means that the film acts thinner than t. The added oxide thickness is the same quantity in Å of SiO₂. The electrode's imperfect screening is included. A small part of that, the Fermi level's rise within its bands, was worked out from its levels outside the program. Here t counts from 1.18 Å above the electrode's highest atom. Our DFT code's own output counts t from the input's dielectric_boundary, midway between the two sides, and lacks that small part, so it prints another value.", "with_relaxed_ions": {"method": "r²SCAN+rVV10, on 5×3 k-points with 0.15 eV of Gaussian smearing. A charged sheet over the film draws in 3×10¹² holes per cm², and the values come from a straight line through the potential's change in the film. The ions relax in its field, at 0 K, with the film free along its normal and in shear but clamped in its plane. Constant forces cancel those that the first relaxation left. Electrons were tried first, with frozen ions, and gave no value.", "program": "Our DFT code (PAW, 500 eV)", "known_error": "The permittivity was a median of 4% from measurements at room temperature, on 39 crystals, but four of the five measured above 30 came out 18 to 110% too high. The inverse capacitance failed its check, and in trials on about 40 stacks a thicker film, a tighter relaxation or an electrode's finer k-mesh moved it by up to 0.8 m²/F, but for one that then fell into another structure.", "warnings": ["Some of these results are doubtful; see the notes after them."], "errors_from_the_lines_bend_and_any_leak_alone": {"permittivity": 0.1, "inverse_capacitance_m2_per_F": 1.0}, "static_permittivity": 4.07, "inverse_interface_capacitance_m2_per_F": -2.3, "added_oxide_thickness_A": -0.8, "notes_on_the_results": {"warnings": ["The gate stack's results may be inaccurate because the permittivity varies by 2.8% near the middle of the film. Use a thicker film of one material."]}}, "with_frozen_ions": {"method": "r²SCAN+rVV10, on 5×3 k-points with 0.15 eV of Gaussian smearing. A charged sheet over the film draws in 3×10¹² holes per cm², and the values come from a straight line through the potential's change in the film. The ions are frozen. Electrons were tried first, with frozen ions, and gave no value.", "program": "Our DFT code (PAW, 500 eV)", "known_error": "The permittivity was 5% too high on average, against 36 measured crystals. This inverse capacitance wasn't compared with measurements. A k-mesh twice as fine moved it by up to 0.3 m²/F on ten electrodes. VASP repeated it within 0.5 on five of the six stacks that had a value in both codes.", "warnings": ["Some of these results are doubtful; see the notes after them."], "errors_from_the_lines_bend_and_any_leak_alone": {"permittivity": 0.03, "inverse_capacitance_m2_per_F": 0.7}, "electronic_permittivity": 2.25, "inverse_interface_capacitance_m2_per_F": -1.8, "added_oxide_thickness_A": -0.6, "notes_on_the_results": {"warnings": ["The gate stack's results may be inaccurate because the permittivity varies by 1.1% near the middle of the film. Use a thicker film of one material."]}}, "bulk_crystal": {"method": "The dielectric response of the film's bulk crystal in r²SCAN+rVV10, along the film's normal, at 0 K and in a fixed cell", "program": "our DFT code", "known_error": "Against measurements, the electronic value was 5% too high on average (41 crystals). The static one was a median of 5% off (43), but up to 60% too high where a mode is soft, and over three times too high in rutile.", "pressure_at_this_lattice_GPa": -0.6, "static_permittivity": 4.01, "electronic_permittivity": 2.25}, "structure": {"about": "As relaxed above. The first 72 atoms are the film's.", "cell_in_the_plane_A": [[4.954, 0.0], [0.0, 8.458]], "symbols": "O Si O O Si O O Si O O Si O O Si O O Si O O Si O O Si O O Si O O Si O O Si O O Si O O Si O O Si O O Si O O Si O O Si O O Si O O Si O O Si O O Si O O Si O O Si O O Si O Ti Al Ti Al Ti Al Ti Al Ti Al Ti Al Ti Al Ti Al Ti Al Ti Al Ti Al Ti Al Ti Al Ti Al Ti Al", "positions_A": "4.74 2.61 39.68; 4.78 3.74 38.64; 4.41 5.34 39.04; 1.30 3.96 37.90; 1.79 8.53 38.75; 5.35 7.85 38.60; 2.90 7.56 39.32; 4.10 6.78 38.49; 3.79 3.44 37.31; 2.21 1.41 38.13; 2.30 2.87 37.31; 3.61 6.85 36.95; 1.85 2.40 35.84; 3.69 6.62 35.35; 3.17 7.96 34.64; 0.24 6.27 34.91; 1.17 2.38 34.39; 4.74 1.56 34.40; 2.25 1.65 33.41; 3.56 0.74 33.67; 2.70 5.41 34.93; 0.84 3.88 33.88; 1.32 5.40 34.09; 4.07 8.63 32.25; 1.54 6.05 32.62; 4.62 0.78 30.85; 4.72 2.38 30.95; 1.14 0.22 30.59; 1.83 5.40 31.17; 5.39 4.88 30.54; 2.92 4.21 31.30; 4.21 3.80 30.41; 3.61 8.81 29.66; 2.49 6.49 30.19; 2.22 7.97 29.63; 3.76 3.72 28.85; 1.65 7.90 28.14; 4.23 3.77 27.32; 4.68 5.27 26.88; 0.53 2.76 27.15; 1.69 7.94 26.54; 5.17 7.66 25.96; 2.69 6.81 25.97; 4.23 6.37 25.77; 2.99 3.39 26.37; 2.16 0.95 26.06; 1.70 2.49 26.05; 4.40 5.76 24.29; 1.12 2.89 24.60; 3.93 6.14 22.78; 3.44 7.66 22.71; 0.24 5.96 21.79; 0.67 2.26 23.19; 4.11 1.70 23.29; 1.62 1.03 22.76; 3.17 0.75 22.39; 2.72 5.15 22.38; 0.75 3.41 22.07; 1.37 4.81 21.58; 3.46 1.09 20.84; 1.72 4.70 20.02; 3.52 0.75 19.27; 2.97 1.98 18.39; 0.09 0.39 18.88; 1.05 4.80 18.56; 4.70 3.88 18.46; 2.23 4.34 17.52; 3.53 3.25 17.49; 2.56 7.94 18.95; 0.63 6.33 18.24; 1.14 7.86 18.17; 1.32 8.27 16.59; 0.82 6.99 6.12; 3.31 8.40 6.00; 2.42 6.99 8.40; 4.90 8.40 8.37; 4.02 6.99 10.66; 1.55 8.41 10.70; 0.64 7.00 12.99; 3.13 8.41 12.98; 2.32 7.01 15.20; 4.71 8.37 15.31; 0.82 1.35 6.12; 3.31 2.76 6.00; 2.42 1.35 8.40; 4.90 2.76 8.37; 4.04 1.35 10.70; 1.54 2.76 10.69; 0.66 1.35 13.05; 3.13 2.75 13.02; 2.32 1.31 15.31; 4.75 2.77 15.28; 0.82 4.17 6.12; 3.31 5.58 6.00; 2.42 4.17 8.40; 4.90 5.58 8.37; 4.02 4.17 10.69; 1.54 5.58 10.68; 0.64 4.17 12.98; 3.13 5.57 12.97; 2.27 4.19 15.32; 4.68 5.59 15.20"}, "run_times": ["structure search with the learned potential PET-MAD and D3 (102 atoms): 305 s on 16 vCPUs (AMD EPYC).", "r²SCAN+rVV10 relaxation of the stack in our DFT code (102 atoms): 504 s on 16 vCPUs (AMD EPYC).", "r²SCAN+rVV10 gating of the stack with frozen ions in our DFT code, 2 runs (102 atoms): 294 to 386 s each on 16 vCPUs (AMD EPYC).", "r²SCAN+rVV10 gating of the stack with relaxed ions in our DFT code (102 atoms): 3,754 s on 32 vCPUs (AMD EPYC).", "r²SCAN+rVV10 dielectric response of the bulk crystal in our DFT code (12 atoms): 39 s on 16 vCPUs (AMD EPYC)."]}